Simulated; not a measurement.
{"series": "exchange with a surface group, as the crystal changes (reaction: NH₃(g) + H* → NH₂* + H₂(g); face: (0001); cover of the other sites: H; other atom's group: H)", "what_changes": "the crystal", "about": "These values are gathered from the members' own records, and the series may have further members that aren't given here. A pair of members is compared in the methods that have both. The methods disagree on it if two put it in opposite orders, each by more than any stated margin, and it's otherwise too close to tell if one is within that margin. Signs are counted likewise. A percentage is null where the mean size is within the margin. Agreement between methods doesn't show that they're right.", "quantities": [{"quantity": "the barrier from the lowest earlier minimum on the surface to the saddle, in eV", "methods_and_checks": ["Plane-wave PAW DFT on slabs in the DFT code, with no zero-point terms. A learned potential proposed the structures, r²SCAN+rVV10 converged them, and any other method is a single point on those. This sort of step hasn't been checked against measurements. Where 17 of our saddles' energies from the gas were set against experiments, mostly for small molecules on silicon and metals, r²SCAN+rVV10 was off by 0.38 eV on average (70% of their mean size), and too low in 16. On the same structures the error was 0.30 eV (55%) in rev-vdW-DF2, 0.28 eV (51%) in RPBE. RPBE has no dispersion term, so can put a state that dispersion binds, as it does a large adsorbed molecule, far too high. The methods' agreement is therefore also counted without it."], "members": [{"member": "AlN, at a surface Al atom, with one top atom in four uncovered", "r²SCAN+rVV10": 1.47, "HSE06-D3(BJ)": 1.53, "rev-vdW-DF2": 1.4, "RPBE": 1.39, "ωB97M-V": 1.52}, {"member": "GaN, at a surface Ga atom, with one top atom in four uncovered", "r²SCAN+rVV10": 1.74, "HSE06-D3(BJ)": 1.8, "rev-vdW-DF2": 1.59, "RPBE": 1.53, "ωB97M-V": 1.77}, {"member": "InN, at a surface In atom, with one top atom in four uncovered", "note": "Only a later part of the step has a saddle."}], "agreement": {"margin": 0.03, "all methods but RPBE": {"on_each_member's_sign": {"agree": 2, "disagree": 0}, "on_each_pair's_order": {"agree": 1, "disagree": 0}}, "all methods": {"on_each_member's_sign": {"agree": 2, "disagree": 0}, "on_each_pair's_order": {"agree": 1, "disagree": 0}}, "HSE06-D3(BJ) against r²SCAN+rVV10": {"on_each_member's_sign": {"agree": 2, "disagree": 0}, "on_each_pair's_order": {"agree": 1, "disagree": 0}, "mean_difference": 0.06, "mean_absolute_difference_as_percent_of_the_mean_size": 3.7, "mean_absolute_difference_in_changes_between_members_as_percent_of_their_mean_size": 0.0}, "rev-vdW-DF2 against r²SCAN+rVV10": {"on_each_member's_sign": {"agree": 2, "disagree": 0}, "on_each_pair's_order": {"agree": 1, "disagree": 0}, "mean_difference": -0.11, "mean_absolute_difference_as_percent_of_the_mean_size": 6.9, "mean_absolute_difference_in_changes_between_members_as_percent_of_their_mean_size": 29.6}, "ωB97M-V against r²SCAN+rVV10": {"on_each_member's_sign": {"agree": 2, "disagree": 0}, "on_each_pair's_order": {"agree": 1, "disagree": 0}, "mean_difference": 0.04, "mean_absolute_difference_as_percent_of_the_mean_size": 2.5, "mean_absolute_difference_in_changes_between_members_as_percent_of_their_mean_size": 7.4}, "RPBE against r²SCAN+rVV10": {"on_each_member's_sign": {"agree": 2, "disagree": 0}, "on_each_pair's_order": {"agree": 1, "disagree": 0}, "mean_difference": -0.145, "mean_absolute_difference_as_percent_of_the_mean_size": 9.0, "mean_absolute_difference_in_changes_between_members_as_percent_of_their_mean_size": 48.1}}}, {"quantity": "the largest rise on the whole way from the reactants to the products, any desorption included, in eV", "methods_and_checks": ["Plane-wave PAW DFT on slabs in the DFT code, with no zero-point terms. A learned potential proposed the structures, r²SCAN+rVV10 converged them, and any other method is a single point on those. This sort of step hasn't been checked against measurements. Where 17 of our saddles' energies from the gas were set against experiments, mostly for small molecules on silicon and metals, r²SCAN+rVV10 was off by 0.38 eV on average (70% of their mean size), and too low in 16. On the same structures the error was 0.30 eV (55%) in rev-vdW-DF2, 0.28 eV (51%) in RPBE. RPBE has no dispersion term, so can put a state that dispersion binds, as it does a large adsorbed molecule, far too high. The methods' agreement is therefore also counted without it."], "members": [{"member": "AlN, at a surface Al atom, with one top atom in four uncovered", "r²SCAN+rVV10": 1.47, "HSE06-D3(BJ)": 1.53, "rev-vdW-DF2": 1.4, "RPBE": 1.39, "ωB97M-V": 1.52}, {"member": "GaN, at a surface Ga atom, with one top atom in four uncovered", "r²SCAN+rVV10": 1.74, "HSE06-D3(BJ)": 1.8, "rev-vdW-DF2": 1.59, "RPBE": 1.53, "ωB97M-V": 1.77}, {"member": "InN, at a surface In atom, with one top atom in four uncovered", "note": "Only a later part of the step has a saddle."}], "agreement": {"margin": 0.03, "all methods but RPBE": {"on_each_member's_sign": {"agree": 2, "disagree": 0}, "on_each_pair's_order": {"agree": 1, "disagree": 0}}, "all methods": {"on_each_member's_sign": {"agree": 2, "disagree": 0}, "on_each_pair's_order": {"agree": 1, "disagree": 0}}, "HSE06-D3(BJ) against r²SCAN+rVV10": {"on_each_member's_sign": {"agree": 2, "disagree": 0}, "on_each_pair's_order": {"agree": 1, "disagree": 0}, "mean_difference": 0.06, "mean_absolute_difference_as_percent_of_the_mean_size": 3.7, "mean_absolute_difference_in_changes_between_members_as_percent_of_their_mean_size": 0.0}, "rev-vdW-DF2 against r²SCAN+rVV10": {"on_each_member's_sign": {"agree": 2, "disagree": 0}, "on_each_pair's_order": {"agree": 1, "disagree": 0}, "mean_difference": -0.11, "mean_absolute_difference_as_percent_of_the_mean_size": 6.9, "mean_absolute_difference_in_changes_between_members_as_percent_of_their_mean_size": 29.6}, "ωB97M-V against r²SCAN+rVV10": {"on_each_member's_sign": {"agree": 2, "disagree": 0}, "on_each_pair's_order": {"agree": 1, "disagree": 0}, "mean_difference": 0.04, "mean_absolute_difference_as_percent_of_the_mean_size": 2.5, "mean_absolute_difference_in_changes_between_members_as_percent_of_their_mean_size": 7.4}, "RPBE against r²SCAN+rVV10": {"on_each_member's_sign": {"agree": 2, "disagree": 0}, "on_each_pair's_order": {"agree": 1, "disagree": 0}, "mean_difference": -0.145, "mean_absolute_difference_as_percent_of_the_mean_size": 9.0, "mean_absolute_difference_in_changes_between_members_as_percent_of_their_mean_size": 48.1}}}, {"quantity": "the saddle's energy from the gas, in eV", "methods_and_checks": ["Plane-wave PAW DFT on slabs in the DFT code, with no zero-point terms. A learned potential proposed the structures, r²SCAN+rVV10 converged them, and any other method is a single point on those. This sort of step hasn't been checked against measurements. Where 17 of our saddles' energies from the gas were set against experiments, mostly for small molecules on silicon and metals, r²SCAN+rVV10 was off by 0.38 eV on average (70% of their mean size), and too low in 16. On the same structures the error was 0.30 eV (55%) in rev-vdW-DF2, 0.28 eV (51%) in RPBE. RPBE has no dispersion term, so can put a state that dispersion binds, as it does a large adsorbed molecule, far too high. The methods' agreement is therefore also counted without it."], "members": [{"member": "AlN, at a surface Al atom, with one top atom in four uncovered", "r²SCAN+rVV10": -1.27, "HSE06-D3(BJ)": -1.2, "rev-vdW-DF2": -1.12, "RPBE": -0.59, "ωB97M-V": -1.21}, {"member": "GaN, at a surface Ga atom, with one top atom in four uncovered", "r²SCAN+rVV10": -0.26, "HSE06-D3(BJ)": -0.2, "rev-vdW-DF2": -0.19, "RPBE": 0.31, "ωB97M-V": -0.25}, {"member": "InN, at a surface In atom, with one top atom in four uncovered", "note": "Only a later part of the step has a saddle."}], "agreement": {"margin": 0.03, "all methods but RPBE": {"on_each_member's_sign": {"agree": 2, "disagree": 0}, "on_each_pair's_order": {"agree": 1, "disagree": 0}}, "all methods": {"on_each_member's_sign": {"agree": 1, "disagree": 1}, "on_each_pair's_order": {"agree": 1, "disagree": 0}}, "HSE06-D3(BJ) against r²SCAN+rVV10": {"on_each_member's_sign": {"agree": 2, "disagree": 0}, "on_each_pair's_order": {"agree": 1, "disagree": 0}, "mean_difference": 0.065, "mean_absolute_difference_as_percent_of_the_mean_size": 8.5, "mean_absolute_difference_in_changes_between_members_as_percent_of_their_mean_size": 1.0}, "rev-vdW-DF2 against r²SCAN+rVV10": {"on_each_member's_sign": {"agree": 2, "disagree": 0}, "on_each_pair's_order": {"agree": 1, "disagree": 0}, "mean_difference": 0.11, "mean_absolute_difference_as_percent_of_the_mean_size": 14.4, "mean_absolute_difference_in_changes_between_members_as_percent_of_their_mean_size": 7.9}, "ωB97M-V against r²SCAN+rVV10": {"on_each_member's_sign": {"agree": 2, "disagree": 0}, "on_each_pair's_order": {"agree": 1, "disagree": 0}, "mean_difference": 0.035, "mean_absolute_difference_as_percent_of_the_mean_size": 4.6, "mean_absolute_difference_in_changes_between_members_as_percent_of_their_mean_size": 5.0}, "RPBE against r²SCAN+rVV10": {"on_each_member's_sign": {"agree": 1, "disagree": 1}, "on_each_pair's_order": {"agree": 1, "disagree": 0}, "mean_difference": 0.625, "mean_absolute_difference_as_percent_of_the_mean_size": 81.7, "mean_absolute_difference_in_changes_between_members_as_percent_of_their_mean_size": 10.9}}}, {"quantity": "the adsorption energy, in eV", "methods_and_checks": ["Plane-wave PAW DFT on slabs in the DFT code, with no zero-point terms. A learned potential proposed the structures, r²SCAN+rVV10 converged them, and any other method is a single point on those. This sort of step hasn't been checked against measurements. Where 17 of our saddles' energies from the gas were set against experiments, mostly for small molecules on silicon and metals, r²SCAN+rVV10 was off by 0.38 eV on average (70% of their mean size), and too low in 16. On the same structures the error was 0.30 eV (55%) in rev-vdW-DF2, 0.28 eV (51%) in RPBE. RPBE has no dispersion term, so can put a state that dispersion binds, as it does a large adsorbed molecule, far too high. The methods' agreement is therefore also counted without it."], "members": [{"member": "AlN, at a surface Al atom, with one top atom in four uncovered", "r²SCAN+rVV10": -2.74, "HSE06-D3(BJ)": -2.74, "rev-vdW-DF2": -2.52, "RPBE": -1.97, "ωB97M-V": -2.73}, {"member": "GaN, at a surface Ga atom, with one top atom in four uncovered", "r²SCAN+rVV10": -2.0, "HSE06-D3(BJ)": -2.0, "rev-vdW-DF2": -1.78, "RPBE": -1.22, "ωB97M-V": -2.02}, {"member": "InN, at a surface In atom, with one top atom in four uncovered", "note": "Its own record lists a doubt. Its path starts with one bond already parted, for which no saddle was located.", "r²SCAN+rVV10": -1.64, "HSE06-D3(BJ)": -1.64, "rev-vdW-DF2": -1.43, "RPBE": -0.98, "ωB97M-V": -1.7}], "agreement": {"margin": 0.03, "all methods but RPBE": {"on_each_member's_sign": {"agree": 3, "disagree": 0}, "on_each_pair's_order": {"agree": 3, "disagree": 0}}, "all methods": {"on_each_member's_sign": {"agree": 3, "disagree": 0}, "on_each_pair's_order": {"agree": 3, "disagree": 0}}, "HSE06-D3(BJ) against r²SCAN+rVV10": {"on_each_member's_sign": {"agree": 3, "disagree": 0}, "on_each_pair's_order": {"agree": 3, "disagree": 0}, "mean_difference": 0.0, "mean_absolute_difference_as_percent_of_the_mean_size": 0.0, "mean_absolute_difference_in_changes_between_members_as_percent_of_their_mean_size": 0.0}, "rev-vdW-DF2 against r²SCAN+rVV10": {"on_each_member's_sign": {"agree": 3, "disagree": 0}, "on_each_pair's_order": {"agree": 3, "disagree": 0}, "mean_difference": 0.217, "mean_absolute_difference_as_percent_of_the_mean_size": 10.2, "mean_absolute_difference_in_changes_between_members_as_percent_of_their_mean_size": 0.9}, "ωB97M-V against r²SCAN+rVV10": {"on_each_member's_sign": {"agree": 3, "disagree": 0}, "on_each_pair's_order": {"agree": 3, "disagree": 0}, "mean_difference": -0.0233, "mean_absolute_difference_as_percent_of_the_mean_size": 1.4, "mean_absolute_difference_in_changes_between_members_as_percent_of_their_mean_size": 6.4}, "RPBE against r²SCAN+rVV10": {"on_each_member's_sign": {"agree": 3, "disagree": 0}, "on_each_pair's_order": {"agree": 3, "disagree": 0}, "mean_difference": 0.737, "mean_absolute_difference_as_percent_of_the_mean_size": 34.6, "mean_absolute_difference_in_changes_between_members_as_percent_of_their_mean_size": 10.9}}}, {"quantity": "the reaction energy, in eV", "methods_and_checks": ["Plane-wave PAW DFT on slabs in the DFT code, with no zero-point terms. A learned potential proposed the structures, r²SCAN+rVV10 converged them, and any other method is a single point on those. This sort of step hasn't been checked against measurements. Where 17 of our saddles' energies from the gas were set against experiments, mostly for small molecules on silicon and metals, r²SCAN+rVV10 was off by 0.38 eV on average (70% of their mean size), and too low in 16. On the same structures the error was 0.30 eV (55%) in rev-vdW-DF2, 0.28 eV (51%) in RPBE. RPBE has no dispersion term, so can put a state that dispersion binds, as it does a large adsorbed molecule, far too high. The methods' agreement is therefore also counted without it."], "members": [{"member": "AlN, at a surface Al atom, with one top atom in four uncovered", "r²SCAN+rVV10": -1.56, "HSE06-D3(BJ)": -1.47, "rev-vdW-DF2": -1.46, "RPBE": -1.11, "ωB97M-V": -1.5}, {"member": "GaN, at a surface Ga atom, with one top atom in four uncovered", "r²SCAN+rVV10": -0.45, "HSE06-D3(BJ)": -0.39, "rev-vdW-DF2": -0.42, "RPBE": -0.06, "ωB97M-V": -0.4}, {"member": "InN, at a surface In atom, with one top atom in four uncovered", "note": "Its own record lists a doubt.", "r²SCAN+rVV10": -0.53, "HSE06-D3(BJ)": -0.4, "rev-vdW-DF2": -0.46, "RPBE": -0.14, "ωB97M-V": -0.46}], "agreement": {"margin": 0.03, "all methods but RPBE": {"on_each_member's_sign": {"agree": 3, "disagree": 0}, "on_each_pair's_order": {"agree": 2, "disagree": 0, "too_close_to_tell": 1}}, "all methods": {"on_each_member's_sign": {"agree": 3, "disagree": 0}, "on_each_pair's_order": {"agree": 2, "disagree": 0, "too_close_to_tell": 1}}, "HSE06-D3(BJ) against r²SCAN+rVV10": {"on_each_member's_sign": {"agree": 3, "disagree": 0}, "on_each_pair's_order": {"agree": 2, "disagree": 0, "too_close_to_tell": 1}, "mean_difference": 0.0933, "mean_absolute_difference_as_percent_of_the_mean_size": 11.0, "mean_absolute_difference_in_changes_between_members_as_percent_of_their_mean_size": 6.3}, "rev-vdW-DF2 against r²SCAN+rVV10": {"on_each_member's_sign": {"agree": 3, "disagree": 0}, "on_each_pair's_order": {"agree": 3, "disagree": 0}, "mean_difference": 0.0667, "mean_absolute_difference_as_percent_of_the_mean_size": 7.9, "mean_absolute_difference_in_changes_between_members_as_percent_of_their_mean_size": 6.3}, "ωB97M-V against r²SCAN+rVV10": {"on_each_member's_sign": {"agree": 3, "disagree": 0}, "on_each_pair's_order": {"agree": 3, "disagree": 0}, "mean_difference": 0.06, "mean_absolute_difference_as_percent_of_the_mean_size": 7.1, "mean_absolute_difference_in_changes_between_members_as_percent_of_their_mean_size": 1.8}, "RPBE against r²SCAN+rVV10": {"on_each_member's_sign": {"agree": 3, "disagree": 0}, "on_each_pair's_order": {"agree": 3, "disagree": 0}, "mean_difference": 0.41, "mean_absolute_difference_as_percent_of_the_mean_size": 48.4, "mean_absolute_difference_in_changes_between_members_as_percent_of_their_mean_size": 5.4}}}]}